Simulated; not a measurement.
{"formula": "Fr2SeBr6", "space_group": "Fm-3m", "property": "refractive index and optical absorption", "method": {"name": "r²SCAN+rVV10 by independent particles, moved to HSE06's gap, without excitons, local fields, phonons or spin–orbit coupling", "program": "dft", "known_error": "In our tests on 54 crystals with direct gaps over 1.2 eV, it missed the refractive index measured below the gap by 3% on average, while Abbe numbers were about a quarter too high, and absorption near the edge was often only half the measured."}, "notes": ["The onsets share the error of HSE06's gap. In our tests on 150 semiconductors to which it gave 1 to 4 eV, HSE06 missed the measured gap by 0.3 eV on average, and was up to about 1 eV too narrow in ionic ones.", "The remaining notes are on the crystal's structure and ground state.", "Nearly all the compounds of Fr from which the hull is built are copies of like elements' compounds, so a missing competing phase is likelier than usual.", "The gap of a halide in r²SCAN+rVV10 is typically 25 to 35% too narrow, by our tests.", "With spin–orbit coupling a gap in r²SCAN+rVV10 is usually too narrow, so it needn't be nearer the real one than the gap without."], "caution": "Some of these results are doubtful; see the notes after them.", "values": {"refractive_index_at_long_wavelengths": 2.28, "electronic_permittivity": 5.21, "refractive_index_at_589_nm": 2.54, "abbe_number": 4.8, "onset_of_direct_absorption_at_1_per_μm_eV": 2.81, "onset_above_band_gap_eV": 0.26, "onset_of_direct_absorption_at_10_per_μm_eV": 2.88, "direct_absorption_at_589_nm_per_μm": 0, "efficiency_of_an_ideal_solar_cell_0.5_μm_thick_by_direct_absorption_percent": 6.1}, "structure": {"cell": {"a": 10.807}, "sites": [["Fr", "8c", 0.25, 0.25, 0.25], ["Se", "4a", 0, 0, 0], ["Br", "24e", 0.2401, 0, 0]], "relaxed_in": "r²SCAN+rVV10", "starting_structure": "a guess, made by putting other elements into another crystal's structure, with its cell estimated from like compounds, by learned potentials and a fit to DFT's volumes"}, "ground_state": {"method": "r²SCAN+rVV10", "program": "dft", "energy_above_hull_meV_per_atom": 0, "magnetic_order": "none"}, "notes_on_the_results": {"notes": ["Every transition is moved up by 0.51 eV, which makes the least direct gap 2.81 eV, as in HSE06. The band gap in HSE06 is 2.55 eV, and without phonons nothing is absorbed between the two.", "The transition across r²SCAN+rVV10's least direct gap, at L, is allowed: its Kane energy 2|p|²/m is 3.38 eV, as a mean over polarisations. That is summed over the 4 transitions within about 0.03 eV of the lowest.", "Up to 10 eV, the mean ε₂, smoothed by 0.1 eV, has peaks of 7.0 at 3.2 eV, 9.3 at 4.2 eV and 4.7 at 9.4 eV.", "Sunlight (AM1.5G) offers 5.6 mA/cm² above the band gap of 2.55 eV, of which a film 500 nm thick on a mirror, with no reflection at its front, absorbs 3.0 by direct transitions. With only the radiative loss of a perfect absorber with that gap, a film's efficiency would be 6.1%.", "Spin–orbit coupling, which is left out, narrows the least direct gap by 0.12 eV, and may move the onsets by as much. The Abbe number would be lower, with the edge so near to blue light."]}, "run_times": {"this_property": ["HSE06 single point with band energies (9 atoms, 3×3×3 k-mesh, bands at 3 k-points): 13 s on 16 vCPUs (Intel Xeon).", "r²SCAN+rVV10 single point with independent-particle optics, 2 runs (9 atoms, 4×4×4 k-mesh): 40 s (1 k-point for the optics, 19 empty bands) and 2.6 min (55 empty bands, k·p interpolation between the k-points) on 4 vCPUs (Intel Xeon).", "Together these used 16 vCPU-minutes."]}}